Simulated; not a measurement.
{"formula": "LiFeBr4", "space_group": "I-4", "property": "magnetocrystalline anisotropy and orbital moments", "method": {"name": "r²SCAN with spin–orbit coupling, in the projected form, by second variation", "program": "dft", "known_error": "On insulators with first-row d³ or high-spin d⁵ ions in our tests, it missed the measured anisotropy by up to 0.35 meV per magnetic atom. On eight of those in the DFT code, second variation missed by up to 0.13 meV, which was half of that crystal's measured value, and gave the wrong sign for one with a tiny anisotropy. r²SCAN has no unique form for spins that can tilt. On 60 random magnets with small cells, in the DFT code but with older PAW data and coarser k-meshes, the spin–orbit part in its multicollinear form, which we trust less, differed from the projected form's by a median of 21%, and had the other sign for 6. In the projected form, second variation came within 10% of self-consistent runs for 56 of the 58 of those that had both."}, "notes": ["These values belong to the calculated collinear order, which may well not be the real one, and another order would have others.", "In the calculated order, spins are opposed in half of the Fe–Fe pairs at 5.71 Å and in half at 6.78 Å. The real crystal's pattern can be another.", "The anisotropy is for 0 K, and includes the dipolar energy. We haven't tested the orbital moments against measurements.", "The remaining notes are on the crystal's structure and ground state.", "In our tests on five chlorides and bromides, the gap in r²SCAN with a U was up to 1.5 eV too narrow.", "r²SCAN+U+rVV10 can choose the wrong magnetic order, or give one to a crystal that really has none."], "caution": "The crystal's structure or ground state is in some doubt; see the notes after the results.", "structure": {"cell": {"a": 5.712, "c": 10.882}, "sites": [["Li", "2a", 0, 0, 0], ["Fe", "2c", 0, 0.5, 0.25], ["Br", "8g", 0.2505, 0.2688, 0.1276]], "relaxed_in": "r²SCAN+U+rVV10 (U = 2.5 eV on Fe)", "starting_structure": "a calculated one from the Open Quantum Materials Database"}, "values": {"anisotropy_constant_MJ_per_m3": 0.042, "anisotropy_energy_meV_per_magnetic_atom": 0.046, "easy_axis": "[0 1 0.94]", "hard_axis": "[0.01 1 −0.29]", "direction_is_clear_of_the_known_error": false, "orbital_moments_μB": {"spins along [0 1 0.94]": {"Fe": 0.065, "Br": 0.014}, "spins along [1 −0.01 0]": {"Fe": 0.065, "Br": 0.014}}}, "ground_state": {"method": "r²SCAN+U+rVV10", "program": "dft", "energy_above_hull_meV_per_atom": 32, "magnetic_order": "antiferromagnetic"}, "notes_on_the_results": {"notes": ["Spin–orbit coupling is added to the collinear state by second variation. In r²SCAN the spin moments within atomic spheres are Fe ±3.79, Br ±0.15 μB. This calculation leaves out the U, so its moments and gap differ from the ground state's. Without spin–orbit coupling, and on a rough k-mesh, the gap is about 1.8 eV.", "The easiest direction comes out as [0 1 0.94]. Spins along [1 −0.01 0] cost 0.046 meV per magnetic atom more, and along [0.01 1 −0.29], the hardest, 0.161. The barrier between the first two is K = 0.042 MJ/m³. K is less than semilocal functionals usually miss by in an insulator, so which direction is easier isn't settled. The order has less symmetry than the crystal, and this is for the domain whose spins are reversed by the shortest step along b and kept by that along a.", "In meV per magnetic atom, the energy along [1 −0.01 0] less that along [0 1 0.94] is made of +0.054 from spin–orbit coupling in second variation and −0.008 from the dipolar fields between the atoms (without a sample's shape). Half the change in each element's spin–orbit energy is Li +0.000, Fe −0.021, Br +0.068. That splits what two elements cause together equally between them, and would add up to the first part if second order were exact.", "Orbital moments are means over a site's atoms, projected on orthogonalised (Löwdin) atomic orbitals, in second variation, and positive where parallel to the atom's spin.", "The dipolar part is summed over the spin density of the run without spin–orbit coupling. It leaves out each atom's field on itself, taking an atom to be all the points that lie nearest to it.", "In its projected form, r²SCAN sees the spin density only along the direction that is being tested, so a tilt of the spins away from that direction has no exchange field.", "The finest k-mesh has 256 points, with a smearing of 0.05 eV. The directions are compared by their free energies at that smearing. The PAW data and the cutoff, of 561 eV, are the defaults of the DFT code.", "The remaining notes are on the crystal's structure and ground state.", "Another structure of this formula, one from the Materials Project in space group P2_1/c, lies 9 meV per atom below the crystal."]}, "run_times": {"this_property": ["r²SCAN single point (12 atoms, 32 k-points, spin-polarised): 13 s on 4 vCPUs (Intel Xeon).", "NumPy and SciPy, dipolar sum over the spin density: 5 s on 4 vCPUs (Intel Xeon).", "r²SCAN single point with force-theorem magnetic anisotropy, continued from the converged state, 2 runs (12 atoms, 32 k-points, spin-polarised): 50 s and 2.8 min (256-point k-mesh for the non-self-consistent bands) on 4 vCPUs (Intel Xeon).", "Together these used 16 vCPU-minutes."]}}